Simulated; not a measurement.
{"formula": "Ta3W", "space_group": "Cmcm", "property": "surface energy and work function", "of": {"face": "(0 1 0)", "termination": "Ta3W, with Ta3W at 2.30 Å beneath it as cut"}, "method": {"name": "r²SCAN on a slab", "program": "dft", "known_error": "In our r²SCAN tests, work functions were 0.2 eV too low on average and up to 0.7 (37 faces of 16 crystals), and five elements' mean surface energies within 21% of measurement; compounds' are untested."}, "notes": ["The surface stress is rough: in our test on one face of a metal, it went from 0.8 to 1.9 N/m with the mesh and the thickness.", "The cut breaks 26.5 Ta–Ta (2.84 to 3.26 Å) and 26.5 Ta–W (2.83 to 3.28 Å) bonds per nm², for the two new faces together.", "The slab is bare and stoichiometric. A learned potential (PET-OMat) chose its cut and starting positions, from which r²SCAN relaxed it. A reconstruction may have been missed, and no other thickness was tried.", "The values leave out spin–orbit coupling."], "caution": "The crystal's structure or ground state is in some doubt; see the notes after the results.", "structure": {"cell": {"a": 6.546, "b": 9.225, "c": 4.612}, "sites": [["Ta", "4c", 0, 0.1205, 0.25], ["Ta", "8g", 0.244, 0.3748, 0.25], ["W", "4c", 0, 0.6272, 0.25]], "relaxed_in": "r²SCAN", "starting_structure": "a calculated one from the Alexandria database", "slab": {"atoms": 24, "thickness_A": 13.8, "surface_cell": {"a": 4.61, "b": 6.55, "gamma": 90.0}}}, "values": {"surface_energy_J_per_m2": 2.8, "work_function_eV": 4.81, "tensile_surface_stress_averaged_over_directions_N_per_m": 3.0, "outer_atoms_move_out_from_slab_middle_A": {"Ta": -0.06, "W": -0.15}}, "ground_state": {"method": "r²SCAN", "program": "dft", "energy_above_hull_meV_per_atom": 19, "magnetic_order": "none"}, "notes_on_the_results": {"notes": ["Another cut of this face gives 2.8 J/m².", "The remaining notes are on the crystal's structure and ground state.", "The crystal lies 19 meV per atom above another structure of this formula, one from Alexandria in space group Immm."]}, "run_times": {"this_property": ["The learned potential PET-OMat, first guess at the structure, which DFT may not use (8 atoms): 9 s on 4 vCPUs (AMD EPYC).", "The learned potential PET-OMat, screening and relaxations of candidate slabs, 3 runs (at most 112 atoms): from 17 s (1 face) to 89 s (13 faces) on 16 vCPUs (AMD EPYC), summing to 2.7 min.", "r²SCAN relaxation in a fixed cell, 5 runs (24 atoms, cell with vacuum): from 28 s (49 k-points, 5 steps) to 90 s (56 k-points, 6 steps) on 16 vCPUs (Intel Xeon), summing to 4.0 min.", "r²SCAN single point, 8 runs: from 16 s (8 atoms, 1,500 k-points) to 79 s (24 atoms, 120 k-points, cell with vacuum) on 16 vCPUs, summing to 5.6 min.", "Together these used 3.3 vCPU-hours.", "These runs were for 5 cuts of its faces together."]}}